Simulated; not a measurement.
{"formula": "Cs5AtCl4", "space_group": "I4/m", "property": "relaxed structure and formation energy", "method": {"name": "r²SCAN+rVV10", "program": "our DFT code", "known_error": "On compounds with a large volume per atom in our tests, it missed measured formation enthalpies by 0.06 eV per atom and volumes by 1.7% on average."}, "notes": ["A learned potential took the relaxation's first steps, and DFT finished it. No distortion of lower symmetry was looked for, except any that an order of spins or orbitals brings, so the crystal may be unstable against one.", "The values with spin–orbit coupling rest on a further run, with no atom moved. All the others leave it out. In our tests on six compounds, our DFT code and VASP differed by 0.01 eV per atom on average in the coupling's effect on the formation energy.", "The hull is built from a list of measured and predicted phases of these elements, in the same method. Most of those were relaxed by a learned potential and then loosely by DFT, which in a few left the potential's cell as it was.", "A label such as Cs1 counts that element's sites, in the structure's order.", "The formation energy is relative to bcc Cs, solid At₂ (a calculated form, as the solid has never been made) and Cl₂ molecules.", "Our list of phases has no other structure of this formula, so none was compared.", "Nearly all the compounds of At from which the hull is built are copies of like elements' compounds, so a missing competing phase is likelier than usual.", "Spin–orbit coupling, left out unless a result names it, is strong in At. In our r²SCAN tests it raised four astatides' formation energies by 0.2 eV per At atom, lowered KAtF₄'s by as much, and narrowed the astatides' gaps by up to 0.9 eV.", "Astatine has no stable isotope, so this crystal is radioactive.", "The gap in r²SCAN+rVV10 is typically 20 to 30% too narrow, by our tests.", "With spin–orbit coupling a gap in r²SCAN+rVV10 is usually too narrow, so it needn't be nearer the real one than the gap without."], "values": {"formation_energy_eV_per_atom": -2.128, "energy_above_hull_meV_per_atom": 67, "band_gap_eV": 4.13, "gap_is_direct": false, "least_direct_gap_eV": 4.14, "density_g_per_cm3": 3.73, "volume_Å3_per_atom": 45.27, "magnetic_order": "none", "formation_energy_with_spin_orbit_eV_per_atom": -2.107, "band_gap_with_spin_orbit_eV": 3.53, "least_direct_gap_with_spin_orbit_eV": 3.53, "dimensions_of_bonding": 3, "is_polar": false, "nearest_neighbours_Å": {"Cs–Cl": 3.38, "Cs–At": 3.6}, "neighbours": {"Cs1": "4 Cl at 3.59 Å and 2 At at 3.60 Å [CsCl₄At₂ octahedron]", "Cs2": "5 Cl at 3.38 to 3.61 Å and 1 At at 3.81 Å [CsCl₅At octahedron, angles 84 to 97°]", "At": "6 Cs (2 at 3.60 and 4 at 3.81 Å)", "Cl": "6 Cs at 3.38 to 3.61 Å"}, "lowest_mixture_of_other_formulas": [{"formula": "CsCl", "space_group": "Pm-3m", "share_of_atoms": 0.8, "formation_energy_eV_per_atom": -2.341, "structure_is_from": "the Materials Project"}, {"formula": "CsAt", "space_group": "Pm-3m", "share_of_atoms": 0.2, "formation_energy_eV_per_atom": -1.614, "structure_is_by_analogy": true}], "energy_above_that_mixture_meV_per_atom": 67}, "structure": {"cell": {"a": 11.214, "c": 7.201}, "sites": [["Cs", "2a", 0, 0, 0], ["Cs", "8h", 0.1787, 0.3899, 0], ["At", "2b", 0, 0, 0.5], ["Cl", "8h", 0.1097, 0.6988, 0]], "relaxed_in": "r²SCAN+rVV10", "before_relaxation": {"source": "a guess, made by putting other elements into another crystal's structure, with its cell estimated from like compounds, by learned potentials and a fit to DFT's volumes", "space_group": "I4/m", "cell": {"a": 11.331, "c": 7.232}, "sites": [["Cs", "2a", 0, 0, 0], ["Cs", "8h", 0.1775, 0.3886, 0], ["At", "2b", 0, 0, 0.5], ["Cl", "8h", 0.1116, 0.6993, 0]]}}, "notes_on_the_results": {"notes": ["The relaxed crystal is itself among the listed phases, one built by analogy with a form of Cs₅ICl₄.", "No moments survive from a start with parallel spins.", "The band gap is indirect, from the zone-boundary point k = (1, 0, 0) to Γ. The least direct gap lies at Γ. Here k is in the reciprocal axes of the conventional cell."]}, "run_times": {"relaxation_and_ground_state": ["The learned potential PET-MAD, first guess at the structure, which DFT may not use (10 atoms): 12 s on 4 vCPUs (Intel Xeon).", "Our DFT code, r²SCAN+rVV10 single point, 2 runs (10 atoms): 36 s (3×3×3 k-mesh) and 75 s (24 k-points, spin-polarised) on 4 vCPUs (Intel Xeon).", "Our DFT code, r²SCAN+rVV10 relaxation (10 atoms, 24 k-points, 11 steps): 5.7 min on 4 vCPUs (Intel Xeon).", "Our DFT code, r²SCAN+rVV10 relaxation (10 atoms, 96 k-points, 2 steps): 22 s on 16 vCPUs (Intel Xeon).", "Our DFT code, r²SCAN+rVV10 single point with band energies (10 atoms, 24 k-points, bands at 37 k-points): 8 s on 16 vCPUs (AMD EPYC).", "Our DFT code, r²SCAN+rVV10 single point with band energies (10 atoms, 24 k-points, bands at 6 k-points): 44 s on 4 vCPUs (Intel Xeon).", "Our DFT code, r²SCAN+rVV10+SOC single point with band energies, 2 runs (10 atoms, 3×3×3 k-mesh): 28 s (bands at 7 k-points) and 2.8 min (with a search for the band edges over many further k-points) on 16 vCPUs (Intel Xeon).", "Together these used 93 vCPU-minutes."]}}